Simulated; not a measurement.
{"formula": "NaLi2PdCl6", "space_group": "P1", "property": "effective masses", "method": {"name": "r²SCAN without spin–orbit coupling or phonons, as the bare bands' conductivity masses, averaged over each edge's carriers at 300 K", "program": "The DFT code and BoltzTraP2 26.3.1"}, "notes": ["A carrier's mass is the harmonic mean over directions.", "The distance to the next band is the least at one k-point, among the states within 0.1 eV of the edge.", "A density-of-states mass is that of one band with both spins which would hold as many carriers.", "The moments are held in their order, which a real crystal may have lost at 300 K. Another order, even of nearly the same energy, can halve or double a heavy mass.", "Values are capped at 50 mₑ. A heavier mass is only rough, and the interpolation's noise can make it far too light.", "Coordinates of k are in the reciprocal axes of the conventional cell.", "The remaining notes are on the crystal's structure and ground state.", "r²SCAN can choose the wrong magnetic order, or give one to a crystal that really has none."], "caution": "Some of these results are doubtful; see the notes after them.", "structure": {"cell": {"a": 6.345, "b": 6.342, "c": 6.89, "alpha": 65.6, "beta": 62.57, "gamma": 62.5}, "sites": [["Na", "1a", 0, 0, 0], ["Li", "1a", 0.2965, 0.2757, 0.1189], ["Li", "1a", 0.8233, 0.8131, 0.5762], ["Pd", "1a", 0.4871, 0.4897, 0.5396], ["Cl", "1a", 0.0982, 0.4336, 0.7797], ["Cl", "1a", 0.2202, 0.8882, 0.3121], ["Cl", "1a", 0.4351, 0.692, 0.7833], ["Cl", "1a", 0.5627, 0.2477, 0.3155], ["Cl", "1a", 0.6795, 0.0912, 0.8049], ["Cl", "1a", 0.8693, 0.5702, 0.316]], "relaxed_in": "r²SCAN", "starting_structure": "a calculated one from the Alexandria database"}, "values": {"electron_mass_mₑ": 6.7, "electron_masses_by_direction_mₑ": {"at 22° from [11−1]": 3.9, "at 18° from [1−1−1]": 5.5, "at 25° from [1−11]": "over 50"}, "electron_density_of_states_mass_mₑ": 7.4, "effective_density_of_conduction_states_at_300_K_per_cm3": 5e+20, "conduction_bottom_at": "near k = (0.27, 0.32, −0.29)", "distance_to_the_next_conduction_band_of_its_spin_eV": "over 5", "distance_to_the_conduction_bottom_of_the_other_spin_eV": 0.14, "hole_mass_mₑ": 8.9, "hole_masses_by_direction_mₑ": {"at 16° from [01−1]": 5.2, "at 6° from [1−1−1]": 10, "at 18° from a": 21}, "hole_density_of_states_mass_mₑ": 5.9, "effective_density_of_valence_states_at_300_K_per_cm3": 3.6e+20, "valence_top_at": "Γ", "distance_to_the_next_valence_band_of_its_spin_eV": 0.84, "distance_to_the_valence_top_of_the_other_spin_eV": 0.84}, "ground_state": {"method": "r²SCAN", "program": "dft", "energy_above_hull_meV_per_atom": 48, "magnetic_order": "ferromagnetic", "kind_of_order_is_decided_in_this_method": false}, "notes_on_the_results": {"notes": ["Electrons, whose edge lies at a point near k = (0.27, 0.32, −0.29): 3.92 mₑ at 22° from [11−1], 5.53 at 18° from [1−1−1] and 100 at 25° from [1−11], with a harmonic mean of 6.73. Their density-of-states mass, that of one band with both spins which would hold as many carriers as all their valleys do, is 7.38 mₑ. At the edge's own wavevector, the next band of its spin lies 6.45 eV higher. Among the states within 0.1 eV of the edge, that vertical distance falls to about 5.26 eV. The other spin's edge lies about 0.14 eV higher.", "The gap of these bands, 0.78 eV, is well under HSE06's, 1.84, so their edges may be other states than the real ones, or have other shapes.", "The remaining notes are on the crystal's structure and ground state.", "The magnetic order is undecided, since the lowest states are too close to rank with confidence.", "The gap depends on the order: in r²SCAN and on the same k-points, another state, with opposed spins and no net moment, has a gap that is 0.07 eV wider.", "Without a U, the gap in r²SCAN of a compound with moments on an open d shell can be several times too narrow."], "on_the_method": {"known_error": "We have no test on magnets or on bands as narrow as its electrons' and holes', whose masses depend strongly on the functional, and whose real carriers often hop as small polarons."}}, "run_times": {"this_property": ["r²SCAN single point with band energies, 5 runs (10 atoms, 216 k-points, spin-polarised): from 24 s (bands at 308 k-points) to 69 s (bands at 320 k-points) on 16 vCPUs, summing to 3.6 min.", "BoltzTraP2, band interpolation and Boltzmann transport (10 atoms, 4 bands, 416 irreducible k-points): 6 s on 4 vCPUs (AMD EPYC).", "Together these used 57 vCPU-minutes."]}}